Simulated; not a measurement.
{"formula": "Hf4AuC2As", "space_group": "P-6m2", "property": "optical response and colour of a metal", "method": {"name": "r²SCAN", "program": "dft", "known_error": "In our tests on 21 metals, its reflectance near 633 nm missed the measured one by 4 percentage points in the median, but by 19 to 28 in copper, TiN and AuAl₂, and in an earlier test by 38 in VN."}, "notes": ["The spectrum is that of independent particles, without local fields or spin–orbit coupling. The free electrons' damping isn't calculated, but taken as 0.1 eV. The transitions between bands are smeared by 0.1 eV, and their lifetimes, which would smooth peaks and dips, are left out.", "A reflectance is a flat surface's at normal incidence, and the colour is that of its mirror reflection in daylight. They and ε are means over polarisations. The film is free-standing and has that mean ε, and the sunlight is AM1.5G. The sphere is far smaller than the wavelength, and a value for a range is a mean over photon energy. The dip is the lowest clear local minimum from 390 to 750 nm, and its place is only rough.", "The lowest plasmon is taken as the first energy at which ε₁ rises through zero with an ε₂ under 2, or under 5 if that zero is sharp. The strongest peak of energy loss can lie far higher. Over 8 eV ε₁ often grazes zero, so the plasmon can be many eV wide, and another zero could have counted. Its energy hasn't been tested against measurement."], "values": {"unscreened_plasma_energy_of_free_electrons_eV": 3.64, "least_unscreened_plasma_energy_over_polarisations_eV": 1.24, "polarisation_of_plasmon_and_onset": "across c", "lowest_plasmon_eV": 18.98, "interband_onset_eV": null, "reflectance_percent": {"450 nm": 36, "550 nm": 37, "633 nm": 44, "650 nm": 49}, "permittivity_at_633_nm": {"ε1": -0.96, "ε2": 9.7}, "dip_in_reflectance": {"wavelength_nm": 460, "reflectance_percent": 35}, "interband_ε2": {"0.5 eV": 50, "0.75 eV": 43, "1 eV": 37, "1.25 eV": 40, "1.5 eV": 16, "2 eV": 9.0, "3 eV": 12, "5 eV": 9.2}, "plasmonic_quality_−ε1/ε2_at_633_nm": 0.1, "colour_CIELAB": {"L*": 68, "a*": 3, "b*": 1, "C*": 3}, "sunlight_absorbed_by_an_opaque_piece_percent": 46, "daylight_through_a_10_nm_film_percent": 42, "width_of_hyperbolic_range_eV": 0.05, "absorption_of_a_small_sphere_in_water_um2_per_um3": {"400 to 700 nm": 17, "700 to 1350 nm": 5.9}, "mean_interband_ε2_from_800_to_2500_nm": 37}, "structure": {"cell": {"a": 3.366, "c": 13.131}, "sites": [["Hf", "2g", 0, 0, 0.356], ["Hf", "2h", "1/3", "2/3", 0.1648], ["Au", "1a", 0, 0, 0], ["C", "2i", "2/3", "1/3", 0.2621], ["As", "1d", "1/3", "2/3", 0.5]], "relaxed_in": "r²SCAN", "starting_structure": "a calculated one from the Open Quantum Materials Database"}, "ground_state": {"method": "r²SCAN", "program": "dft", "energy_above_hull_meV_per_atom": 57, "magnetic_order": "none"}, "notes_on_the_results": {"notes": ["The free electrons' plasma energy is 3.64 eV (4.4 across c and 1.2 along c). The plasmon is given for light polarised across c, where the crystal conducts best. That polarisation's ε₁ first rises through zero at 0.98 eV, but with an ε₂ of 34 that is too damped to count as a plasmon. The lowest zero that is sharp, or has little loss, is the plasmon at 18.98 eV.", "Up to 8 eV, the mean ε₂ of the transitions between bands has local peaks of 52 at 0.6 eV and 13 at 3.6 eV. For light polarised across c, the ε₂ of the transitions between bands is already over 1 at 0.3 eV, the lowest energy that is looked at, so no onset is given. A clear window, in which it stays under 1 just above the plasmon, is looked for only where the plasmon lies under 5 eV.", "At 633 nm, by axis, ε is −1.6 + 7.1i across c and 0.23 + 15i along c. Depending on the polarisation, it reflects 42% across c and 49% along c, a contrast of 7 points.", "Between 0.5 and 5 eV, a small sphere of it in water absorbs with its most prominent peak at 1.96 eV, where its cross-section for each volume is 23 μm² per μm³ and ε is −1.5 + 7.1i for the polarisation that absorbs most. By 5 eV that cross-section has risen further, to 48. The sphere's plasmon needs ε₁ near −3.5 and a small ε₂.", "From 0.3 eV, the lowest energy that is looked at, to 0.35 eV the crystal is hyperbolic: ε₁ is negative for one polarisation and positive for another, and in both larger in size than ε₂. The loss matters least at 0.30 eV, where ε is −131 + 100i across c and 46 + 31i along c. Its upper end is set by the negative ε₁, and just beyond it ε is −79 + 83i across c."]}, "run_times": {"this_property": ["r²SCAN single point with independent-particle optics (8 atoms, 676 k-points, 134 bands, k·p interpolation between the k-points): 1.8 min on 4 vCPUs (AMD EPYC)."]}}